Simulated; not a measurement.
{"formula": "(C4H4N2)(C6H2O4Cl2)", "space_group": "P-1", "property": "effective masses", "method": {"name": "r²SCAN+rVV10 without spin–orbit coupling or phonons, as the bare bands' conductivity masses, averaged over each edge's carriers at 300 K", "program": "The DFT code and BoltzTraP2 26.3.1"}, "notes": ["A carrier's mass is the harmonic mean over directions.", "The distance to the next band is the least at one k-point, among the states within 0.1 eV of the edge.", "A density-of-states mass gives the effective density of states at 300 K, and can lie under the conductivity mass where a band isn't parabolic.", "Values are capped at 50 mₑ. A heavier mass is only rough, and the interpolation's noise can make it far too light.", "Coordinates of k are in the reciprocal axes of the conventional cell."], "caution": "The crystal's structure or ground state is in some doubt; see the notes after the results.", "values": {"electron_mass_mₑ": 7.2, "electron_masses_by_direction_mₑ": {"at 5° from a": 3.4, "at 23° from [01−1]": 13, "at 14° from [1−1−1]": 21}, "electron_density_of_states_mass_mₑ": 5.6, "effective_density_of_conduction_states_at_300_K_per_cm3": 3.3e+20, "conduction_bottom_at": "zone-boundary point k = (0, 0, 0.5)", "distance_to_the_next_conduction_band_eV": 0.97, "hole_mass_mₑ": 8.8, "hole_masses_by_direction_mₑ": {"at 11° from [110]": 4.6, "at 23° from the normal to the bc plane": 8.2, "normal to the ab plane": "over 50"}, "hole_density_of_states_mass_mₑ": 11, "effective_density_of_valence_states_at_300_K_per_cm3": 8.9e+20, "valence_top_at": "near k = (0.37, −0.1, 0.52)", "distance_to_the_next_valence_band_eV": 0.58}, "structure": {"cell": {"a": 4.673, "b": 5.829, "c": 10.427, "alpha": 82.28, "beta": 80.93, "gamma": 75.96}, "sites": [["C", "2i", 0.0114, 0.0587, 0.361], ["C", "2i", 0.1374, 0.1226, 0.5753], ["C", "2i", 0.1567, 0.1804, 0.4436], ["C", "2i", 0.3408, 0.6715, 0.0724], ["C", "2i", 0.4371, 0.7205, 0.9408], ["H", "2i", 0.2106, 0.8107, 0.1309], ["H", "2i", 0.3053, 0.3662, 0.2847], ["H", "2i", 0.3849, 0.8988, 0.8918], ["O", "2i", 0.0292, 0.1213, 0.2435], ["O", "2i", 0.3014, 0.337, 0.3845], ["N", "2i", 0.4046, 0.4507, 0.1311], ["Cl", "2i", 0.2996, 0.2622, 0.6701]], "relaxed_in": "r²SCAN+rVV10", "starting_structure": "a measured one from the Crystallography Open Database"}, "ground_state": {"method": "r²SCAN+rVV10", "program": "dft", "energy_above_hull_meV_per_atom": 336, "magnetic_order": "none"}, "notes_on_the_results": {"notes": ["Holes, whose edge lies at a point near k = (0.37, −0.1, 0.52): 4.59 mₑ at 11° from [110], 8.24 at 23° from the normal to the bc plane and 890 normal to the ab plane, with a harmonic mean of 8.81. Their density-of-states mass, with all bands and valleys, is 10.8 mₑ. At the edge's own wavevector, the next band lies 0.88 eV lower. Among the states within 0.1 eV of the edge, that vertical distance falls to about 0.58 eV.", "The remaining notes are on the crystal's structure and ground state.", "Its volume ends 5% smaller than in the measured structure from which it began. The calculation leaves out thermal and zero-point expansion.", "In our tests on crystals of molecules, so narrow a gap in r²SCAN+rVV10 was typically 25 to 40% narrower than HSE06's, which may itself be too narrow."], "on_the_method": {"known_error": "We have no test on crystals of molecules or on bands as narrow as its electrons' and holes', whose masses depend strongly on the functional, and whose real carriers often hop as small polarons."}}, "run_times": {"this_property": ["r²SCAN+rVV10 single point with band energies, 5 runs (24 atoms, 40 k-points): from 5 s (bands at 106 k-points) to 29 s (bands at 320 k-points) on 16 vCPUs, summing to 64 s.", "BoltzTraP2, band interpolation and Boltzmann transport (24 atoms, 2 bands, 362 irreducible k-points): 3 s on 4 vCPUs (Intel Xeon).", "Together these used 17 vCPU-minutes."]}}